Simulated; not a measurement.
{"material": "amorphous Ta₇₆Ti₁₄Si₁₀ oxide", "nominal_atomic_percent": {"O": 70.41, "Si": 2.96, "Ta": 22.49, "Ti": 4.14}, "how_its_cells_were_made": "The learned potential PET-MAD-S 1.6 cooled 6 melts of about 98 atoms (starting temperature 4300 to 4400 K) at 94 to 97 K/ps, with its pressure corrected to DFT's, to 45% of their starting temperature, and then to 300 K in a few ps. VASP, in r²SCAN+rVV10 without spin, then relaxed each glass's atoms and volume at 0 K. Springs kept the hot anions from pairing. So fast a quench leaves more disorder than a real glass has, and the composition may really crystallise or unmix.", "cell": "Number 2 of 6. One cell's values scatter about the glass's.", "atoms_in_the_cell": {"O": 69, "Si": 3, "Ta": 22, "Ti": 4}, "structure": {"method": "A learned potential's quench, last relaxed in r²SCAN+rVV10 by our DFT code.", "cubic_cell_side_angstrom": 11.013, "positions_angstrom": {"O": [[5.46, 2.14, 0.45], [9.24, 3.37, 6.4], [2.9, 8.6, 0.06], [0.17, 1.71, 4.28], [11.01, 9.52, 7.97], [8.54, 2.61, 0.09], [10.1, 7.06, 3.39], [10.42, 10.54, 3.15], [7.47, 6.29, 10.65], [0.13, 4.76, 8.42], [4.39, 10.76, 0.21], [8.73, 5.6, 5.27], [2.43, 8.58, 2.73], [8.43, 0.65, 5.26], [8.12, 2.93, 3.54], [0.11, 8.55, 10.26], [0.67, 9.9, 5.66], [8.64, 9.1, 9.19], [0.66, 0.98, 9.11], [4.95, 0.06, 6.71], [7.4, 0.12, 7.46], [6.11, 6.03, 7.64], [3.8, 0.6, 2.65], [3.75, 9.53, 5.0], [3.11, 2.98, 10.19], [5.6, 8.99, 8.11], [7.55, 6.36, 2.81], [6.62, 0.4, 10.04], [9.56, 5.11, 1.06], [2.15, 5.57, 10.23], [4.12, 7.49, 6.34], [2.52, 9.71, 7.53], [0.82, 6.81, 1.0], [4.88, 9.24, 2.45], [0.29, 3.1, 10.53], [8.57, 5.34, 8.21], [2.34, 1.23, 6.67], [0.41, 4.51, 5.72], [5.07, 4.95, 9.99], [6.86, 3.41, 9.17], [1.71, 7.38, 8.43], [4.31, 4.51, 6.27], [9.82, 10.78, 10.82], [6.6, 0.11, 1.72], [6.24, 10.62, 4.3], [9.14, 1.79, 8.74], [6.31, 4.8, 4.58], [1.88, 2.42, 2.59], [9.07, 8.96, 5.07], [4.78, 1.95, 4.98], [2.62, 3.11, 4.83], [6.49, 8.89, 10.77], [4.68, 2.33, 8.13], [10.4, 0.8, 6.65], [7.01, 2.47, 6.18], [10.29, 4.03, 3.07], [6.96, 4.2, 1.63], [5.48, 6.65, 1.41], [1.72, 7.48, 5.31], [8.99, 8.32, 0.67], [2.33, 3.63, 7.76], [10.25, 1.85, 1.51], [4.51, 3.81, 2.58], [4.47, 6.45, 3.96], [10.44, 7.01, 6.81], [1.45, 5.18, 3.2], [7.38, 8.77, 2.76], [1.62, 10.9, 1.43], [6.73, 7.36, 5.32]], "Si": [[9.66, 9.19, 10.49], [6.28, 9.97, 2.85], [5.78, 0.55, 0.4]], "Ta": [[0.85, 3.63, 4.2], [6.97, 9.93, 8.91], [10.02, 5.15, 7.02], [1.02, 0.14, 7.5], [8.74, 3.53, 1.71], [10.9, 5.86, 2.28], [3.19, 7.92, 4.29], [3.72, 2.3, 3.37], [0.49, 0.98, 2.49], [5.29, 6.08, 5.94], [5.0, 3.1, 9.88], [7.17, 7.68, 0.92], [1.63, 7.46, 10.39], [3.58, 2.74, 6.66], [5.77, 5.31, 2.66], [1.62, 3.96, 9.5], [10.0, 10.58, 4.98], [8.3, 7.3, 4.33], [10.07, 1.62, 10.33], [0.87, 8.19, 6.96], [3.28, 9.91, 1.51], [6.92, 5.27, 9.17]], "Ti": [[4.18, 9.43, 6.85], [8.68, 1.63, 6.97], [6.26, 0.74, 5.7], [7.84, 3.78, 5.06]]}}, "density": {"method": "The volume that VASP's r²SCAN+rVV10 gave after the learned potential's quench.", "known_error": "It was 4% from the measured density (root mean square) in 45 oxide glasses and dense films.", "g_per_cm3": 6.66}, "thermal_conductivity": {"method": "Calculated by the harmonic theory of Allen and Feldman, in r²SCAN+rVV10 without spin, by our plane-wave PAW DFT code. That relaxed the cell's atoms again at its volume, to 0.003 eV/Å, and found its force constants by perturbation theory, at 500 eV and Γ. They were interpolated to 4×4×4 wavevectors, with the long-ranged forces of the Born charges. A mode's diffusivity sums its couplings to the others by the heat flux, and we gave that sum's delta function a Gaussian's standard deviation of 1.2 meV, which is four spacings of the lower half of the modes. The modes have Bose–Einstein statistics, and the structure is frozen at every temperature. Anharmonicity, the long free paths of sound waves, any electrons' heat and a film's interfaces are left out.", "known_error": "It usually reads low, and it failed its check on films. For about 55 bulk oxide glasses at room temperature, it gave a median 0.8 of the measured value, and 0.65 to 1.1 for eight in ten. About a quarter of those were measured as diffusivities, which we multiplied by our own heat capacities. For 19 oxide and nitride films the median was 0.8 too, but that range was 0.5 to 1.6, and it predicted the changes between one laboratory's films no better than assuming none. In–Zn and In–Ga–Zn oxides read 0.45 to 0.75, and no oxide of Hf or Zr could be checked. Other temperatures are nearly unchecked, and the cold values can be much lower still, as Si₃N₄'s was at 100 K.", "at_300_k_w_per_m_k": 0.652, "along_x_y_and_z_at_300_k_w_per_m_k": [0.63, 0.67, 0.654], "by_temperature_w_per_m_k": {"100 K": 0.334, "150 K": 0.452, "200 K": 0.539, "250 K": 0.603, "300 K": 0.652, "400 K": 0.717, "500 K": 0.756, "600 K": 0.781}}, "dielectric_response": {"method": "Perturbation theory in r²SCAN+rVV10 by our DFT code, on a shifted 2×2×2 mesh, with the ions' part from the harmonic modes at Γ. One soft mode can dominate that part in a cell.", "known_error": "These weren't themselves checked against measurements. In 356 oxide cells both constants were a median 2% above those of a method in VASP, whose static constant erred by about 25% against measured oxides. That one was 1.6 to 1.8 times too high for five of nine films with much La or Zr, and only 0.4 to 0.6 of the four highest measured constants, those of Nb₂O₅, SrTa₂O₆, LaLuO₃ and a bismuth borate.", "electronic_dielectric_constant": 4.18, "static_dielectric_constant": 17.0, "mean_born_charges_e": {"O": -2.42, "Si": 4.04, "Ta": 6.12, "Ti": 5.01}}, "run_times": ["r²SCAN+rVV10 relaxation, perturbation theory with a field and Allen–Feldman sums in our DFT code (98 atoms): 632 s on 16 vCPUs (AMD EPYC)."]}